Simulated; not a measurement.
{"formula": "W2MoTe4Se2", "space_group": "P3m1", "property": "Bader charges", "method": {"name": "r²SCAN+rVV10, with Bader's analysis of the density", "program": "our DFT code", "known_error": "In our tests on over 100 crystals, our DFT code's and VASP's mean charges of an element differed by 0.01 e in the median, and by about 0.3 e at most, in perchlorates, where our DFT code's match a calculation with all the electrons."}, "notes": ["A Bader charge is not an oxidation state: in a salt it's usually smaller, and in an alloy it also counts how the atoms share the space.", "Our own script averages the atoms' charges, and gives any maximum of the density on a bond between two like atoms of a non-metal or metalloid to those atoms.", "The values leave out spin–orbit coupling.", "The remaining notes are on the crystal's structure and ground state.", "With spin–orbit coupling a gap in r²SCAN+rVV10 is usually too narrow, so it needn't be nearer the real one than the gap without."], "caution": "The crystal's structure or ground state is in some doubt; see the notes after the results.", "values": {"mean_charges_e": {"W": 0.7, "Mo": 1.11, "Te": -0.35, "Se": -0.57}, "mean_basin_volumes_Å3": {"W": 16.4, "Mo": 14.7, "Te": 29.9, "Se": 27.4}}, "structure": {"cell": {"a": 3.457, "c": 21.425}, "sites": [["W", "1a", 0, 0, 0], ["W", "1b", "1/3", "2/3", 0.3355], ["Mo", "1a", 0, 0, 0.6521], ["Te", "1a", 0, 0, 0.2499], ["Te", "1a", 0, 0, 0.421], ["Te", "1b", "1/3", "2/3", 0.0855], ["Te", "1b", "1/3", "2/3", 0.9145], ["Se", "1b", "1/3", "2/3", 0.5769], ["Se", "1b", "1/3", "2/3", 0.7272]], "relaxed_in": "r²SCAN+rVV10", "starting_structure": "a calculated one from the Alexandria database"}, "ground_state": {"method": "r²SCAN+rVV10", "program": "our DFT code", "energy_above_hull_meV_per_atom": 75, "magnetic_order": "none"}, "notes_on_the_results": {"notes": ["The remaining notes are on the crystal's structure and ground state.", "Another structure of this formula, one from the Materials Project in space group P3m1 too but with its atoms arranged differently, lies 23 meV per atom below the crystal.", "In r²SCAN+rVV10, a gap as narrow as this crystal's is often half the real one, or less.", "Spin–orbit coupling takes the ground state's density of states at the Fermi level from 0.00 to 0.02 per eV per atom."]}, "run_times": {"this_property": ["Our DFT code, r²SCAN+rVV10 single point with Bader charges (9 atoms, 225 k-points): 25 s on 4 vCPUs (AMD EPYC)."]}}